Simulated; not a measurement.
{"formula": "KLaSi(CN2)4", "space_group": "P2_12_12", "property": "second-order optical susceptibility", "method": {"name": "r²SCAN perturbation theory to third order, for the electrons at low frequency with the ions held", "program": "The DFT code, with our own scripts for the figures over directions", "known_error": "In our tests on 17 crystals with gaps over 1.5 eV in r²SCAN, a main entry was typically 15% from the one measured with infrared light and at worst 3 times it, in NaNO₂, and small entries were far rougher."}, "notes": ["The response has local fields but no excitons, and keeps r²SCAN's own gap, which is about 4.3 eV on its k-mesh, though a mesh can miss the band edges.", "d is half of χ⁽²⁾, in Voigt's notation with x, y and z along a, b and c. Symmetry, and Kleinman's at low frequency, gives the entries that aren't listed, and all change sign in the inverted crystal.", "A powder's d is Kurtz and Perry's root mean square over orientations, which ignores phase matching. The largest d is a size, without its sign.", "Miller's ratio is the powder's d over the cube of the mean linear susceptibility.", "The CN groups are held in one orientation here. In a real crystal such groups often turn or are disordered, which can average their share of the effect away.", "The remaining notes are on the crystal's structure and ground state.", "The gap in r²SCAN is typically 20 to 30% too narrow, by our tests."], "structure": {"cell": {"a": 7.581, "b": 9.511, "c": 6.901}, "sites": [["K", "2a", 0, 0, 0.0812], ["La", "2b", 0, 0.5, 0.7409], ["Si", "2b", 0, 0.5, 0.2473], ["C", "4c", 0.1709, 0.2707, 0.3643], ["C", "4c", 0.2141, 0.7, 0.1258], ["N", "4c", 0.0999, 0.3873, 0.4059], ["N", "4c", 0.1365, 0.5858, 0.0873], ["N", "4c", 0.2106, 0.3073, 0.8462], ["N", "4c", 0.2364, 0.1604, 0.3291]], "relaxed_in": "r²SCAN", "starting_structure": "a calculated one from the Materials Project"}, "values": {"powder_d_pm_per_V": 0.94, "largest_d_with_pump_and_harmonic_polarised_alike_pm_per_V": 1.29, "light_polarised_for_that_d": "at θ = 55° from z and φ = 45° from x", "d_pm_per_V": {"d14": -1.12}, "refractive_indices_for_light_polarised": {"along a": 1.682, "along b": 1.939, "along c": 1.599}, "miller_ratio_pm_per_V": 0.11}, "ground_state": {"method": "r²SCAN", "program": "dft", "energy_above_hull_meV_per_atom": 27, "magnetic_order": "none"}, "run_times": {"this_property": ["r²SCAN DFPT Raman tensors and χ⁽²⁾ with their ground state (30 atoms, 12 k-points, 18-point k-mesh for the density and further k-points of its own for the field's response): 2.1 min on 16 vCPUs (AMD EPYC)."]}}